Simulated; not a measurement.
{"formula": "RbIn5Br6", "space_group": "C2/m", "property": "spin–orbit splittings at the band edges", "method": {"name": "r²SCAN with spin–orbit coupling", "program": "dft", "known_error": "In our tests on 11 semiconductors with no atom heavier than tellurium, r²SCAN's split-off energies were typically 5% under the measured ones (in Carrier and Wei, arXiv:cond-mat/0403409), while its gaps are usually too narrow, and its spin splittings have had only one test against measurement (Sakano et al., arXiv:1205.3005)."}, "notes": ["The bands, and so the gap, were made self-consistent with spin–orbit coupling, with no atom moved.", "The crystal has an inversion, which with time reversal keeps every level twofold, so no band's spins are split.", "Coordinates of k are in the reciprocal axes of the conventional cell.", "The remaining notes are on the crystal's structure and ground state.", "The gap of a halide in r²SCAN+rVV10 is typically 25 to 35% too narrow, by our tests."], "structure": {"cell": {"a": 8.134, "b": 13.74, "c": 8.142, "beta": 108.49}, "sites": [["Rb", "2a", 0, 0, 0], ["In", "2d", 0, 0.5, 0.5], ["In", "4g", 0, 0.3313, 0], ["In", "4h", 0, 0.1623, 0.5], ["Br", "4i", 0.2695, 0, 0.765], ["Br", "8j", 0.2398, 0.3294, 0.7386]], "relaxed_in": "r²SCAN+rVV10", "starting_structure": "a calculated one from the Alexandria database"}, "values": {"r²SCAN_gap_without_the_coupling_eV": 1.78, "r²SCAN_gap_with_the_coupling_eV": 1.76, "valence_top_at": "Γ", "conduction_bottom_at": "zone-boundary point k = (0, 1, 0)", "valence_spin_splitting_meV": 0, "valence_spin_splitting_coefficient_α_eV_Å": 0, "conduction_spin_splitting_meV": 0, "conduction_spin_splitting_coefficient_α_eV_Å": 0}, "ground_state": {"method": "r²SCAN+rVV10", "program": "dft", "energy_above_hull_meV_per_atom": 72, "magnetic_order": "none"}, "notes_on_the_results": {"notes": ["Without the coupling, neither edge is a threefold level that lies clear of the other bands, so no split-off energy is given."]}, "run_times": {"this_property": ["r²SCAN single point, 2 runs (12 atoms): 19 s (3×3×3 k-mesh) and 33 s (96 k-points) on 4 vCPUs (Intel Xeon).", "r²SCAN single point with band energies, 2 runs (12 atoms, 3×3×3 k-mesh): 6 s (bands at 37 k-points) and 12 s (bands at 80 k-points) on 16 vCPUs (Intel Xeon).", "r²SCAN+SOC single point with band energies (12 atoms, 3×3×3 k-mesh, with a search for the band edges over many further k-points): 11 s on 16 vCPUs (Intel Xeon).", "Together these used 11 vCPU-minutes."]}}